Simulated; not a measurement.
{"material": "Yb on CdS(0001)", "family": "semiconductors under one contact", "design": {"semiconductor": "CdS", "face": "(0001)", "contact": "Yb"}, "name": "Yb on CdS(0001)", "semiconductor": "CdS", "semiconductor_face": "(0001)", "contact": "Yb", "contact_structure": "fcc", "contact_space_group": "Fm-3m", "spin": "none, so any magnetic order is left out", "terminating_element": null, "segregated_element": null, "method": "Periodic cells of alternating semiconductor and contact, each with two interfaces and its own orientation of the contact, which takes the strain. The learned potential PET-MAD chose each cell's endings and arrangement. The DFT code then relaxed all but the semiconductor's middle in r²SCAN (PAW, 480 eV). A barrier joins r²SCAN's Fermi level to the bulk's HSE06 band edges through the electrostatic potential in that middle, with spin–orbit coupling in the valence edge. It is the named face's, and the interface energy is the mean of that face's and the opposite one's. The interface energy is against the bulk semiconductor and the strained contact, whose strain energy is the learned potential's, at the chemical potentials given, which are in the middle of any range that is left free, and against the pure element for any added atoms. That with no reservoir has each cell at the potentials that favour it least, of those that the two crystals allow. A relaxation has settled once its forces are under 0.12 eV/Å and the next step promises under 0.03 eV, or once they are under 0.35 eV/Å and two steps have gained under 0.03 eV.", "check_against_measurements": {"summary": "The calculated electron barriers were compared with 84 published values, for cleanly laid metals and a few silicides on 16 semiconductors, and their difference between two semiconductors under one contact was 0.42 eV off (root mean square), or 0.38 eV without two partly finished cases. Diamond, SiC, GaN and ZnO were then set aside, as their barriers had been 0.6 to 1.2 eV off in separate checks of changing the contact, and on the other eleven it was 0.30 eV off, against 0.58 eV for predicting none, with barriers that were 0.16 eV too low on average, and nearly 0.4 eV on ZnS, ZnTe and CdTe. The difference between two contacts on one III–V crystal was worse than predicting none, and so was that between two nitrides or other such compounds on Si or Ge. On Ge, counting a later comparison, six of the seven contacts that were calculated under 0.35 eV measure 0.49 to 0.60. The ordered alloys, InAs, GaSb, AlSb, AlP, BP, BAs, BeTe, CdSe, the polar faces of CdS, compound contacts on any of these but Si and Ge, hole barriers, interface energies and the effect of changing the face are unchecked.", "properties": {"electron barrier": {"bar": "missed, with an error in a change of 0.42 eV, against a bar of 0.40 and 1.50 for predicting no change, once two partly finished cases are counted", "least_change_taken_as_resolved": "0.45 eV"}}, "failed": {"a barrier's change between two contacts on one III–V crystal": "an error in a change of 0.22 eV, against a bar of 0.40 and 0.17 for predicting no change", "a barrier's change between two nitrides or other such compounds on Si or Ge": "an error in a change of 0.36 eV, against a bar of 0.40 and 0.26 for predicting no change"}}, "electron_barrier_eV": 0.06, "hole_barrier_eV": 2.1, "hse06_band_gap_eV": 2.16, "values_are": "means over the cells", "cells_without_a_result": 0, "barrier_standard_error_eV": 0.23, "barrier_standard_error_is": "from these cells' scatter", "chemical_potentials_against_the_elements_eV": {"Cd": -0.81, "S": -0.81, "Yb": 0.0}, "cells": [{"contact_face": "(100)", "contact_strains_percent": [-1.8, -5.5], "area_angstrom2": 75.3, "formula": "Cd35S42Yb29", "electron_barrier_eV": 0.31, "hole_barrier_eV": 1.85, "rough_electron_barrier_at_the_opposite_face_eV": -0.66, "depth_of_the_deepest_atom_whose_bonding_differs_from_the_bulks_angstrom": 4.3, "k_mesh": [4, 4, 1], "largest_force_eV_per_angstrom": 0.063, "relaxation_settled": true, "thickest_mixed_layer_angstrom": 5.2, "contact_atoms": 29, "contact_atoms_over_3.6_angstrom_from_the_semiconductors": 6, "structure_from_the_learned_potential": {"lattice_angstrom": [[0.0, 7.223, 0.0], [-10.426, -3.612, 0.0], [1.637, 3.105, 39.82]], "species": ["Yb", "Yb", "Yb", "Yb", "Yb", "S", "S", "S", "S", "S", "Yb", "Yb", "Yb", "Yb", "Yb", "S", "Cd", "Cd", "Cd", "Cd", "Cd", "Yb", "Yb", "S", "S", "S", "S", "S", "Cd", "Cd", "Cd", "Cd", "Cd", "S", "S", "S", "S", "S", "Cd", "Cd", "Cd", "Cd", "Cd", "S", "S", "S", "S", "S", "Cd", "Cd", "Cd", "Cd", "Cd", "S", "S", "S", "S", "S", "Cd", "Cd", "Cd", "Cd", "Cd", "S", "S", "S", "S", "S", "Cd", "Cd", "Cd", "Cd", "Cd", "Cd", "S", "S", "S", "Cd", "Cd", "Yb", "Cd", "Cd", "S", "S", "S", "Yb", "Yb", "Yb", "Yb", "Yb", "S", "S", "S", "S", "S", "Yb", "Yb", "Yb", "Yb", "Yb", "Yb", "Yb", "Yb", "Yb", "Yb", "Yb"], "cartesian_positions_angstrom": [[-4.136, 4.978, -17.631], [-8.4, -2.395, -17.653], [0.084, 4.832, -17.589], [-6.265, 1.263, -17.722], [-2.127, 1.282, -17.637], [-6.243, 3.687, -16.098], [-4.167, 0.123, -15.894], [-10.452, 3.619, -15.897], [-8.326, 0.057, -15.896], [-2.082, 3.65, -15.904], [-6.236, -1.101, -14.311], [-10.403, -1.23, -14.261], [-2.117, 6.002, -14.239], [-8.273, 2.56, -14.215], [-4.239, 2.58, -14.207], [-6.266, 3.948, -12.588], [-6.266, 0.978, -11.86], [-9.25, 0.685, -11.81], [-3.282, 0.68, -11.812], [-1.523, 3.108, -11.66], [-0.564, 6.73, -11.654], [-4.224, 4.786, -10.779], [-8.297, -2.439, -10.773], [-4.128, -0.055, -8.991], [-8.387, -0.057, -8.995], [-2.176, 3.661, -8.965], [-10.34, -3.561, -8.964], [-6.26, 3.669, -8.925], [-4.189, 2.328, -8.012], [-8.332, 2.325, -8.012], [-2.006, 6.076, -8.013], [-0.087, 2.466, -8.013], [-6.258, -1.113, -7.974], [-10.426, -1.204, -5.5], [-6.256, -1.204, -5.5], [-8.341, 2.408, -5.5], [-2.085, 6.019, -5.5], [-4.17, 2.408, -5.5], [-8.341, 0.0, -4.666], [-4.17, 0.0, -4.666], [-6.256, 3.612, -4.666], [0.0, 0.0, -4.666], [-2.085, 3.612, -4.666], [-8.341, 0.0, -2.112], [-4.17, 0.0, -2.112], [-6.256, 3.612, -2.112], [0.0, 0.0, -2.112], [-2.085, 3.612, -2.112], [-10.426, -1.204, -1.277], [-6.256, -1.204, -1.277], [-8.341, 2.408, -1.277], [-2.085, 6.019, -1.277], [-4.17, 2.408, -1.277], [-10.426, -1.204, 1.277], [-6.256, -1.204, 1.277], [-8.341, 2.408, 1.277], [-2.085, 6.019, 1.277], [-4.17, 2.408, 1.277], [-8.341, 0.0, 2.112], [-4.17, 0.0, 2.112], [-6.256, 3.612, 2.112], [0.0, 0.0, 2.112], [-2.085, 3.612, 2.112], [-8.341, 0.0, 4.666], [-4.17, 0.0, 4.666], [-6.256, 3.612, 4.666], [0.0, 0.0, 4.666], [-2.085, 3.612, 4.666], [-10.426, -1.204, 5.5], [-6.256, -1.204, 5.5], [-8.341, 2.408, 5.5], [-2.085, 6.019, 5.5], [-4.17, 2.408, 5.5], [-5.991, -2.632, 7.932], [-4.421, 2.497, 7.952], [-2.328, 6.299, 8.001], [-10.37, -0.763, 8.067], [-2.03, 1.586, 8.392], [-8.094, 2.227, 8.379], [-4.812, 0.015, 9.091], [-0.89, 4.936, 9.75], [-9.084, -2.358, 9.722], [-7.033, 1.145, 10.61], [-4.962, 4.936, 10.757], [-2.867, 1.225, 10.898], [-9.097, 2.44, 12.102], [-5.004, 2.514, 12.143], [-0.798, 2.504, 12.202], [-7.034, -1.172, 12.211], [-2.87, 6.045, 12.266], [-9.156, 0.072, 13.864], [-7.082, 3.642, 13.917], [-0.725, 7.302, 13.877], [-2.872, 3.677, 13.932], [-4.963, 0.03, 13.954], [-2.837, 1.276, 15.532], [-9.109, -2.302, 15.57], [-4.964, 4.801, 15.623], [-7.063, 1.176, 15.514], [-0.832, 4.953, 15.548], [-3.512, 6.679, 18.843], [-6.948, -1.557, 18.932], [-9.387, 0.909, 18.772], [-2.509, 3.308, 18.861], [-5.932, 2.338, 18.906], [-10.518, 4.303, 18.995]]}, "structure_relaxed_in_r2scan": {"lattice_angstrom": [[0.0, 7.223, 0.0], [-10.426, -3.612, 0.0], [1.551, 3.373, 38.822]], "species": ["Yb", "Yb", "Yb", "Yb", "Yb", "S", "S", "S", "S", "S", "Yb", "Yb", "Yb", "Yb", "Yb", "S", "Cd", "Cd", "Cd", "Cd", "Cd", "Yb", "Yb", "S", "S", "S", "S", "S", "Cd", "Cd", "Cd", "Cd", "Cd", "S", "S", "S", "S", "S", "Cd", "Cd", "Cd", "Cd", "Cd", "S", "S", "S", "S", "S", "Cd", "Cd", "Cd", "Cd", "Cd", "S", "S", "S", "S", "S", "Cd", "Cd", "Cd", "Cd", "Cd", "S", "S", "S", "S", "S", "Cd", "Cd", "Cd", "Cd", "Cd", "Cd", "S", "S", "S", "Cd", "Cd", "Yb", "Cd", "Cd", "S", "S", "S", "Yb", "Yb", "Yb", "Yb", "Yb", "S", "S", "S", "S", "S", "Yb", "Yb", "Yb", "Yb", "Yb", "Yb", "Yb", "Yb", "Yb", "Yb", "Yb"], "cartesian_positions_angstrom": [[-4.115, 4.973, -17.249], [-8.408, -2.456, -17.26], [0.105, 4.79, -17.227], [-6.266, 1.212, -17.3], [-2.178, 1.262, -17.235], [-6.23, 3.683, -15.859], [-4.126, 0.075, -15.564], [-10.45, 3.57, -15.663], [-8.336, 0.033, -15.59], [-2.083, 3.599, -15.672], [-6.236, -1.155, -14.204], [-10.407, -1.316, -14.177], [-2.044, 5.851, -14.089], [-8.245, 2.641, -14.046], [-4.284, 2.629, -14.048], [-6.281, 4.022, -12.46], [-6.318, 0.983, -11.952], [-9.417, 0.649, -11.893], [-3.295, 0.542, -11.853], [-1.78, 3.218, -11.876], [-0.372, 7.179, -11.89], [-4.28, 4.817, -10.706], [-8.225, -2.324, -10.694], [-4.125, -0.07, -9.013], [-8.385, -0.04, -9.017], [-2.188, 3.671, -9.06], [-10.321, -3.536, -9.06], [-6.256, 3.693, -8.931], [-4.161, 2.343, -8.049], [-8.351, 2.366, -8.047], [-1.983, 6.061, -8.058], [-0.095, 2.458, -8.054], [-6.259, -1.099, -7.986], [-10.426, -1.204, -5.5], [-6.256, -1.204, -5.5], [-8.341, 2.408, -5.5], [-2.085, 6.019, -5.5], [-4.17, 2.408, -5.5], [-8.341, 0.0, -4.666], [-4.17, 0.0, -4.666], [-6.256, 3.612, -4.666], [0.0, 0.0, -4.666], [-2.085, 3.612, -4.666], [-8.341, 0.0, -2.112], [-4.17, 0.0, -2.112], [-6.256, 3.612, -2.112], [0.0, 0.0, -2.112], [-2.085, 3.612, -2.112], [-10.426, -1.204, -1.277], [-6.256, -1.204, -1.277], [-8.341, 2.408, -1.277], [-2.085, 6.019, -1.277], [-4.17, 2.408, -1.277], [-10.426, -1.204, 1.277], [-6.256, -1.204, 1.277], [-8.341, 2.408, 1.277], [-2.085, 6.019, 1.277], [-4.17, 2.408, 1.277], [-8.341, 0.0, 2.112], [-4.17, 0.0, 2.112], [-6.256, 3.612, 2.112], [0.0, 0.0, 2.112], [-2.085, 3.612, 2.112], [-8.341, 0.0, 4.666], [-4.17, 0.0, 4.666], [-6.256, 3.612, 4.666], [0.0, 0.0, 4.666], [-2.085, 3.612, 4.666], [-10.426, -1.204, 5.5], [-6.256, -1.204, 5.5], [-8.341, 2.408, 5.5], [-2.085, 6.019, 5.5], [-4.17, 2.408, 5.5], [-6.016, -2.644, 8.004], [-4.493, 2.426, 7.954], [-2.376, 6.311, 8.013], [-10.388, -0.777, 8.078], [-2.064, 1.609, 8.418], [-8.193, 2.249, 8.422], [-4.767, 0.027, 9.153], [-0.73, 5.056, 9.68], [-9.054, -2.357, 9.736], [-6.917, 1.166, 10.66], [-4.905, 5.012, 10.791], [-2.888, 1.23, 10.929], [-8.979, 2.404, 12.037], [-4.958, 2.588, 12.052], [-0.82, 2.477, 12.14], [-6.936, -1.114, 12.166], [-2.864, 6.09, 12.22], [-9.135, 0.076, 13.674], [-7.039, 3.66, 13.73], [-0.66, 7.314, 13.689], [-2.79, 3.696, 13.779], [-4.922, 0.034, 13.853], [-2.823, 1.275, 15.279], [-9.051, -2.294, 15.249], [-4.907, 4.796, 15.362], [-7.039, 1.199, 15.253], [-0.779, 5.001, 15.29], [-3.584, 6.742, 18.469], [-6.926, -1.538, 18.444], [-9.389, 0.785, 18.413], [-2.563, 3.375, 18.429], [-6.009, 2.402, 18.472], [-10.583, 4.145, 18.469]]}}, {"contact_face": "(111)", "contact_strains_percent": [-1.8, -1.8], "area_angstrom2": 45.2, "formula": "Cd21S27Yb19", "electron_barrier_eV": 0.26, "hole_barrier_eV": 1.9, "rough_electron_barrier_at_the_opposite_face_eV": -0.55, "depth_of_the_deepest_atom_whose_bonding_differs_from_the_bulks_angstrom": 4.1, "k_mesh": [4, 4, 1], "largest_force_eV_per_angstrom": 0.187, "relaxation_settled": false, "thickest_mixed_layer_angstrom": 5.3, "contact_atoms": 19, "contact_atoms_over_3.6_angstrom_from_the_semiconductors": 4, "structure_from_the_learned_potential": {"lattice_angstrom": [[0.0, 7.223, 0.0], [-6.256, -3.612, 0.0], [0.422, -3.952, 41.749]], "species": ["S", "S", "S", "Yb", "Yb", "Yb", "S", "S", "Cd", "Cd", "Cd", "Yb", "S", "S", "S", "Cd", "Cd", "Cd", "S", "S", "S", "Cd", "Cd", "Cd", "S", "S", "S", "Cd", "Cd", "Cd", "S", "S", "S", "Cd", "Cd", "Cd", "S", "S", "S", "Cd", "Cd", "Cd", "Cd", "S", "Cd", "Cd", "S", "S", "Yb", "S", "Yb", "Yb", "S", "S", "S", "Yb", "Yb", "Yb", "Yb", "Yb", "Yb", "Yb", "Yb", "Yb", "Yb", "Yb", "Yb"], "cartesian_positions_angstrom": [[-3.283, 5.384, -15.696], [-1.296, 1.714, -16.215], [-5.124, 1.765, -16.251], [-0.947, 4.2, -14.72], [-3.217, 0.574, -14.162], [-5.474, -3.025, -14.449], [-5.506, -0.566, -12.879], [-1.043, 6.364, -12.908], [-3.146, 3.078, -12.15], [-1.648, 1.025, -11.092], [-4.097, -1.873, -11.064], [-0.035, 4.797, -10.8], [-4.244, 0.005, -9.023], [-0.03, 7.17, -9.042], [-1.984, 3.67, -8.933], [-4.089, 2.469, -8.043], [-2.125, -1.176, -7.986], [-0.009, 2.356, -7.981], [-6.256, -1.204, -5.5], [-2.085, 6.019, -5.5], [-4.17, 2.408, -5.5], [-4.17, 0.0, -4.666], [0.0, 0.0, -4.666], [-2.085, 3.612, -4.666], [-4.17, 0.0, -2.112], [0.0, 0.0, -2.112], [-2.085, 3.612, -2.112], [-6.256, -1.204, -1.277], [-2.085, 6.019, -1.277], [-4.17, 2.408, -1.277], [-6.256, -1.204, 1.277], [-2.085, 6.019, 1.277], [-4.17, 2.408, 1.277], [-4.17, 0.0, 2.112], [0.0, 0.0, 2.112], [-2.085, 3.612, 2.112], [-4.17, 0.0, 4.666], [0.0, 0.0, 4.666], [-2.085, 3.612, 4.666], [-6.256, -1.204, 5.5], [-2.085, 6.019, 5.5], [-4.17, 2.408, 5.5], [-1.011, 4.923, 8.028], [-5.831, -0.8, 7.969], [-3.287, -0.833, 8.484], [-4.236, 2.652, 8.195], [-2.639, 1.381, 9.703], [-6.136, 2.226, 10.161], [-0.063, 1.421, 10.394], [-3.686, -1.947, 10.893], [-4.312, 0.701, 11.726], [-1.469, 5.569, 12.374], [-0.552, 2.962, 13.093], [-2.798, 0.026, 14.368], [-5.138, 2.79, 13.455], [-0.085, 0.872, 15.115], [-2.75, -1.062, 17.094], [0.701, 4.313, 15.279], [-2.811, 2.925, 14.955], [0.866, -0.888, 18.589], [-2.746, -2.757, 20.587], [-0.12, 2.702, 18.635], [-2.809, 0.764, 20.651], [0.303, 5.242, 22.662], [-2.773, 3.24, 24.02], [0.392, 1.625, 22.587], [-2.811, -0.539, 24.155]]}, "structure_relaxed_in_r2scan": {"lattice_angstrom": [[0.0, 7.223, 0.0], [-6.256, -3.612, 0.0], [-0.094, -4.737, 39.961]], "species": ["S", "S", "S", "Yb", "Yb", "Yb", "S", "S", "Cd", "Cd", "Cd", "Yb", "S", "S", "S", "Cd", "Cd", "Cd", "S", "S", "S", "Cd", "Cd", "Cd", "S", "S", "S", "Cd", "Cd", "Cd", "S", "S", "S", "Cd", "Cd", "Cd", "S", "S", "S", "Cd", "Cd", "Cd", "Cd", "S", "Cd", "Cd", "S", "S", "Yb", "S", "Yb", "Yb", "S", "S", "S", "Yb", "Yb", "Yb", "Yb", "Yb", "Yb", "Yb", "Yb", "Yb", "Yb", "Yb", "Yb"], "cartesian_positions_angstrom": [[-2.882, 5.545, -15.651], [-0.97, 1.878, -15.985], [-4.588, 1.864, -16.077], [-0.503, 4.448, -14.701], [-2.806, 0.59, -14.032], [-5.086, -2.721, -14.386], [-5.241, -0.384, -12.872], [-0.462, 6.543, -13.032], [-2.856, 3.253, -12.333], [-1.701, 0.966, -11.038], [-3.369, -1.422, -11.244], [-0.181, 4.833, -10.82], [-4.359, 0.046, -8.968], [-0.025, 7.135, -9.046], [-2.006, 3.613, -8.955], [-4.13, 2.447, -8.049], [-2.187, -1.184, -8.047], [-0.044, 2.309, -8.002], [-6.256, -1.204, -5.5], [-2.085, 6.019, -5.5], [-4.17, 2.408, -5.5], [-4.17, 0.0, -4.666], [0.0, 0.0, -4.666], [-2.085, 3.612, -4.666], [-4.17, 0.0, -2.112], [0.0, 0.0, -2.112], [-2.085, 3.612, -2.112], [-6.256, -1.204, -1.277], [-2.085, 6.019, -1.277], [-4.17, 2.408, -1.277], [-6.256, -1.204, 1.277], [-2.085, 6.019, 1.277], [-4.17, 2.408, 1.277], [-4.17, 0.0, 2.112], [0.0, 0.0, 2.112], [-2.085, 3.612, 2.112], [-4.17, 0.0, 4.666], [0.0, 0.0, 4.666], [-2.085, 3.612, 4.666], [-6.256, -1.204, 5.5], [-2.085, 6.019, 5.5], [-4.17, 2.408, 5.5], [-0.871, 5.031, 8.006], [-5.743, -0.74, 7.921], [-3.185, -0.724, 8.552], [-4.175, 2.667, 8.228], [-2.511, 1.588, 9.82], [-6.168, 2.182, 10.318], [0.082, 1.273, 10.058], [-3.814, -1.638, 10.99], [-4.176, 0.958, 11.743], [-1.568, 5.506, 12.423], [-0.986, 3.081, 13.45], [-2.905, 0.118, 14.121], [-5.229, 2.729, 13.598], [-0.244, 0.886, 14.977], [-2.889, -1.136, 16.419], [0.541, 4.272, 15.25], [-3.039, 2.716, 15.347], [0.354, -0.969, 18.316], [-2.804, -2.822, 19.275], [0.241, 2.583, 18.378], [-2.838, 0.807, 19.285], [0.257, 4.426, 21.527], [-2.837, 2.657, 22.389], [0.302, 0.789, 21.442], [-2.892, -1.178, 22.541]]}}, {"contact_face": "(110)", "contact_strains_percent": [0.2, -1.8], "area_angstrom2": 75.3, "formula": "Cd35S44Yb28", "electron_barrier_eV": -0.4, "hole_barrier_eV": 2.56, "rough_electron_barrier_at_the_opposite_face_eV": -0.22, "depth_of_the_deepest_atom_whose_bonding_differs_from_the_bulks_angstrom": 7.6, "k_mesh": [4, 4, 1], "largest_force_eV_per_angstrom": 0.155, "relaxation_settled": false, "thickest_mixed_layer_angstrom": 7.0, "contact_atoms": 28, "contact_atoms_over_3.6_angstrom_from_the_semiconductors": 2, "structure_from_the_learned_potential": {"lattice_angstrom": [[0.0, 7.223, 0.0], [-10.426, -3.612, 0.0], [-0.299, 2.475, 39.676]], "species": ["S", "S", "S", "S", "S", "S", "Yb", "Yb", "Yb", "Yb", "Yb", "Yb", "S", "Cd", "Cd", "Cd", "Cd", "Yb", "Cd", "Yb", "S", "S", "S", "S", "S", "Cd", "Cd", "Cd", "Cd", "Cd", "S", "S", "S", "S", "S", "Cd", "Cd", "Cd", "Cd", "Cd", "S", "S", "S", "S", "S", "Cd", "Cd", "Cd", "Cd", "Cd", "S", "S", "S", "S", "S", "Cd", "Cd", "Cd", "Cd", "Cd", "S", "S", "S", "S", "S", "Cd", "Cd", "Cd", "Cd", "Cd", "Cd", "Cd", "S", "S", "S", "S", "S", "Cd", "Yb", "Cd", "Yb", "Cd", "Yb", "S", "S", "S", "Yb", "Yb", "Yb", "Yb", "S", "S", "Yb", "S", "S", "Yb", "Yb", "Yb", "Yb", "Yb", "Yb", "Yb", "Yb", "Yb", "Yb", "Yb", "Yb"], "cartesian_positions_angstrom": [[-6.003, 0.445, -17.703], [-0.83, 2.359, -17.613], [-9.14, 0.949, -15.554], [-7.578, -2.884, -16.422], [-2.405, -0.975, -16.408], [-3.983, 2.832, -15.438], [-5.017, -1.856, -16.136], [0.169, -0.024, -15.993], [-1.346, 3.749, -15.046], [-6.584, 1.913, -15.098], [-8.175, -1.324, -13.978], [-3.134, 0.536, -13.954], [-5.655, -0.41, -13.642], [-0.343, 1.171, -12.934], [-8.822, -4.572, -12.595], [-1.375, 5.627, -12.221], [-3.554, 3.557, -12.29], [-6.175, 1.252, -10.955], [-9.798, -0.047, -11.483], [-2.076, 1.289, -10.367], [-4.232, 0.046, -9.046], [-0.063, 0.039, -8.884], [-2.035, 3.595, -8.859], [-6.295, 3.542, -9.079], [-8.233, 0.063, -9.067], [-6.283, -1.324, -8.049], [-8.384, 2.454, -8.035], [-2.1, 5.983, -8.004], [-4.25, 2.515, -7.978], [-10.266, -1.148, -7.99], [-10.426, -1.204, -5.5], [-6.256, -1.204, -5.5], [-8.341, 2.408, -5.5], [-2.085, 6.019, -5.5], [-4.17, 2.408, -5.5], [-8.341, 0.0, -4.666], [-4.17, 0.0, -4.666], [-6.256, 3.612, -4.666], [0.0, 0.0, -4.666], [-2.085, 3.612, -4.666], [-8.341, 0.0, -2.112], [-4.17, 0.0, -2.112], [-6.256, 3.612, -2.112], [0.0, 0.0, -2.112], [-2.085, 3.612, -2.112], [-10.426, -1.204, -1.277], [-6.256, -1.204, -1.277], [-8.341, 2.408, -1.277], [-2.085, 6.019, -1.277], [-4.17, 2.408, -1.277], [-10.426, -1.204, 1.277], [-6.256, -1.204, 1.277], [-8.341, 2.408, 1.277], [-2.085, 6.019, 1.277], [-4.17, 2.408, 1.277], [-8.341, 0.0, 2.112], [-4.17, 0.0, 2.112], [-6.256, 3.612, 2.112], [0.0, 0.0, 2.112], [-2.085, 3.612, 2.112], [-8.341, 0.0, 4.666], [-4.17, 0.0, 4.666], [-6.256, 3.612, 4.666], [0.0, 0.0, 4.666], [-2.085, 3.612, 4.666], [-10.426, -1.204, 5.5], [-6.256, -1.204, 5.5], [-8.341, 2.408, 5.5], [-2.085, 6.019, 5.5], [-4.17, 2.408, 5.5], [-8.486, 0.127, 7.503], [-5.731, 3.776, 8.464], [-4.23, 1.973, 7.931], [-0.051, 2.457, 8.065], [-6.37, -1.092, 8.142], [-8.176, 2.458, 8.271], [-2.074, 5.765, 8.166], [-2.527, 3.381, 9.264], [-8.626, -2.438, 9.707], [-4.023, -0.265, 9.493], [-0.143, 5.007, 10.36], [-1.638, 0.937, 10.5], [-6.657, 1.354, 10.665], [-5.368, 4.026, 11.094], [-8.678, -0.482, 11.55], [-8.768, 3.137, 11.974], [-10.53, -2.146, 13.267], [-3.556, -1.155, 12.508], [-3.587, 2.492, 12.637], [-6.896, -2.247, 13.311], [-1.282, 4.246, 12.943], [-5.822, 0.564, 13.207], [-8.757, 1.175, 13.859], [-2.482, 0.522, 14.57], [-4.537, 4.221, 14.843], [-1.753, 1.189, 17.199], [-5.235, 1.492, 15.744], [-1.758, 4.958, 15.611], [-4.716, -2.416, 17.874], [-0.79, 3.959, 19.358], [-8.773, -4.353, 17.62], [-1.816, 0.209, 20.796], [-8.322, -0.747, 17.042], [-3.757, -3.241, 21.8], [2.708, 1.686, 20.7], [-5.568, 1.202, 19.555], [1.566, 5.49, 21.793]]}, "structure_relaxed_in_r2scan": {"lattice_angstrom": [[0.0, 7.223, 0.0], [-10.426, -3.612, 0.0], [-0.38, 2.397, 38.541]], "species": ["S", "S", "S", "S", "S", "S", "Yb", "Yb", "Yb", "Yb", "Yb", "Yb", "S", "Cd", "Cd", "Cd", "Cd", "Yb", "Cd", "Yb", "S", "S", "S", "S", "S", "Cd", "Cd", "Cd", "Cd", "Cd", "S", "S", "S", "S", "S", "Cd", "Cd", "Cd", "Cd", "Cd", "S", "S", "S", "S", "S", "Cd", "Cd", "Cd", "Cd", "Cd", "S", "S", "S", "S", "S", "Cd", "Cd", "Cd", "Cd", "Cd", "S", "S", "S", "S", "S", "Cd", "Cd", "Cd", "Cd", "Cd", "Cd", "Cd", "S", "S", "S", "S", "S", "Cd", "Yb", "Cd", "Yb", "Cd", "Yb", "S", "S", "S", "Yb", "Yb", "Yb", "Yb", "S", "S", "Yb", "S", "S", "Yb", "Yb", "Yb", "Yb", "Yb", "Yb", "Yb", "Yb", "Yb", "Yb", "Yb", "Yb"], "cartesian_positions_angstrom": [[-6.005, 0.5, -17.255], [-0.839, 2.385, -17.191], [-9.152, 0.961, -15.274], [-7.599, -2.837, -16.073], [-2.425, -1.0, -15.953], [-3.988, 2.857, -15.248], [-5.04, -1.849, -15.798], [0.176, -0.099, -15.842], [-1.318, 3.725, -14.721], [-6.604, 1.923, -14.849], [-8.16, -1.349, -13.763], [-3.266, 0.628, -13.723], [-5.732, -0.323, -13.474], [-0.39, 1.143, -12.908], [-8.808, -4.564, -12.519], [-1.509, 5.788, -12.197], [-3.508, 3.48, -12.109], [-6.194, 1.326, -10.892], [-10.042, 0.08, -11.712], [-2.035, 1.26, -10.294], [-4.198, 0.069, -9.064], [-0.056, 0.044, -8.895], [-2.016, 3.569, -8.882], [-6.267, 3.539, -9.065], [-8.186, 0.062, -9.079], [-6.257, -1.296, -8.081], [-8.353, 2.428, -8.067], [-2.094, 5.973, -8.035], [-4.218, 2.485, -8.007], [-10.232, -1.139, -8.034], [-10.426, -1.204, -5.5], [-6.256, -1.204, -5.5], [-8.341, 2.408, -5.5], [-2.085, 6.019, -5.5], [-4.17, 2.408, -5.5], [-8.341, 0.0, -4.666], [-4.17, 0.0, -4.666], [-6.256, 3.612, -4.666], [0.0, 0.0, -4.666], [-2.085, 3.612, -4.666], [-8.341, 0.0, -2.112], [-4.17, 0.0, -2.112], [-6.256, 3.612, -2.112], [0.0, 0.0, -2.112], [-2.085, 3.612, -2.112], [-10.426, -1.204, -1.277], [-6.256, -1.204, -1.277], [-8.341, 2.408, -1.277], [-2.085, 6.019, -1.277], [-4.17, 2.408, -1.277], [-10.426, -1.204, 1.277], [-6.256, -1.204, 1.277], [-8.341, 2.408, 1.277], [-2.085, 6.019, 1.277], [-4.17, 2.408, 1.277], [-8.341, 0.0, 2.112], [-4.17, 0.0, 2.112], [-6.256, 3.612, 2.112], [0.0, 0.0, 2.112], [-2.085, 3.612, 2.112], [-8.341, 0.0, 4.666], [-4.17, 0.0, 4.666], [-6.256, 3.612, 4.666], [0.0, 0.0, 4.666], [-2.085, 3.612, 4.666], [-10.426, -1.204, 5.5], [-6.256, -1.204, 5.5], [-8.341, 2.408, 5.5], [-2.085, 6.019, 5.5], [-4.17, 2.408, 5.5], [-8.491, 0.296, 7.533], [-5.788, 3.81, 8.618], [-4.266, 2.076, 7.924], [-0.014, 2.493, 8.096], [-6.408, -1.076, 8.138], [-8.238, 2.502, 8.677], [-2.039, 5.794, 8.198], [-2.473, 3.378, 9.315], [-8.68, -2.319, 9.75], [-4.059, -0.139, 9.454], [-0.091, 5.1, 10.319], [-1.576, 0.855, 10.479], [-6.701, 1.544, 10.842], [-5.319, 4.093, 11.212], [-8.634, -0.406, 11.572], [-8.692, 3.278, 12.099], [-10.447, -2.034, 13.168], [-3.552, -1.097, 12.452], [-3.419, 2.585, 12.456], [-6.849, -2.122, 13.251], [-1.213, 4.363, 12.847], [-5.766, 0.538, 13.162], [-8.797, 1.213, 13.749], [-2.418, 0.643, 14.356], [-4.416, 4.271, 14.641], [-1.715, 1.213, 16.916], [-5.113, 1.656, 15.468], [-1.768, 5.145, 15.342], [-4.813, -2.103, 17.337], [-0.898, 4.186, 18.745], [-8.731, -4.168, 17.167], [-2.553, -0.114, 20.216], [-8.438, -0.517, 16.878], [-3.747, -3.546, 21.14], [3.056, 1.71, 20.13], [-5.856, 1.439, 18.968], [1.497, 5.453, 21.095]]}}], "run_times": ["structure search with the learned potential PET-MAD, 4 runs (67 to 146 atoms): 320 to 1,320 s each on 16 vCPUs (AMD EPYC).", "r²SCAN relaxation, 3 runs (67 to 107 atoms): 1,132 to 5,096 s each on 16 vCPUs (AMD EPYC, Intel Xeon).", "r²SCAN single point, 3 runs (67 to 107 atoms): 545 to 2,575 s each on 16 vCPUs (AMD EPYC)."]}